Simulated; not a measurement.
{"series": "Guests making the same hops into vacancies of amorphous Ta₂N, in which only the guest changes", "guest": "Sb", "host": "amorphous Ta₂N", "what": "One Sb atom on a site of Ta, hopping into a vacancy of that site's element beside it. A real glass needn't diffuse by vacancies, which can close up, above all when it's warm.", "method": "Plane-wave PAW DFT in our DFT code, in neutral cells at the host's own lattice, with a Gaussian smearing of 0.1 eV and no vibrational terms. r²SCAN relaxed the atoms to about 0.025 eV/Å, and ran climbing-image elastic bands to 0.06, at the one k-point (¼, ¼, ¼) and without the program's default test that a top has only one unstable direction. Its energies are single points with a search for lower electronic states, on a shifted 2×2×2 mesh, with a smooth cutoff centred on 510 eV, and are extrapolated to no smearing. PBEsol and RPBE have the same structures, scaled to the host's volume in that functional, with no relaxation or search of their own, so a very low barrier can come out negative. They start from r²SCAN's state, or for a foreign guest from V to Ni afresh, with a moment on it.", "search": "The learned potential PET-MAD-S 1.6 tried 24 random vacancies, each with up to three of its nearest like atoms. 23 stayed open at both ends of a hop with a barrier, and each took its easiest such hop. r²SCAN ran 12 of them for the host's own atom, and these are among those that it confirmed. So they aren't a fair sample of all its sites, and probably favour that atom over a guest. A guest starts from that atom's band. The potential also relaxed three bowed paths for it, and r²SCAN ran the lowest that went another way, if that was about as low. Other neighbours' hops, and the vacancy's way back round the guest, weren't tried.", "definitions": "The substitution energy is that of exchanging a host atom for the guest, with both elements as reservoirs. It and the binding count from any lower state to which the host relaxed once its atom was put back (host_settled_by_eV). A vacancy's formation energy is against its own element too. The binding is positive where the guest makes the vacancy cheaper to form. The barrier is the path's top over its start. The activation over the host's own atom is the guest's barrier, less that atom's on the same hop and less the binding. An element's reference is its crystal, relaxed in each functional: rhombohedral Sb; body-centred cubic Ta. A rate is (kT/h) exp(−barrier/kT), with that prefactor assumed, for a guest that is already at the start. It ignores the hop back, and so is no rate of diffusion. Neighbours lie within 0.45 Å of the sum of the two covalent radii. Charges and volumes are Bader's, and are null where the program warned of unstable basins at or beside the guest, and for Be, whose charges proved erratic. Moments are Hirshfeld's, and in a host that is otherwise no magnet a small one on the cell alone may be an artefact. atoms_near lists those within 3.6 Å of the guest, by their x, y and z from it in Å. band is at the one k-point, and gives each image's distance of the guest from its start in Å, and its energy in eV. Of the other bands, an unfinished one was usually stopped as too high, so its top is no saddle, and one to no well ends under 0.05 eV below its top. band's_warnings are the program's own codes. estimated_change_at_a_relaxed_volume_eV comes from the pressures and the bulk modulus, and isn't included in any value.", "lab_check": "This sort of host hasn't been checked. In metallic glasses, changes between guests in the main method's mean activation over the host's own atom missed those in measured activation energies of diffusion by 105% of their size.", "known_errors": "Sites differ, and one guest's barriers in one host scatter by a median 60% of their mean. A missed path leaves a barrier too high. Twice as many bowed paths from another seed moved 48 barriers by a mean of 0.000 eV (0.0% of their mean size). Going from the one k-point to the mesh moved 1309 barriers of voids and vacancies by a mean of 0.05 eV (5% of their mean size), and a 3×3×3 mesh then moved 16 voids' barriers by a mean of 0.02 eV (1% of their mean size). VASP's r²SCAN, on the same structures, differed from 23 barriers by a mean of 0.005 eV (0.5% of their mean size). The test of a top's order left 13 voids' barriers unchanged, 12 of them in metallic glasses. Three more, in trial cells of nitrides, gave no comparison, as the repeat found a lower start. No larger cell was tried.", "the_host": {"cells": "3 periodic cells with no surface, chosen from four or five for a low energy and no strong Bragg peak, though so small a cell can be partly ordered or demixed. Learned potentials quenched them from the melt (NEP89, under 1 GPa, at about 600 K/ps; PET-MAD-S 1.6 at about 3000 K/ps), with springs to keep hot anions from pairing. The learned PET-MAD-S 1.6 annealed each briefly and kept whichever of 460 or more local disturbances, swaps of unlike atoms among them, lowered it, and r²SCAN relaxed it to about zero stress. Such a glass can still settle further, and a deposited film can be more porous, less pure or crystalline.", "atoms_in_a_cell": {"N": 36, "Ta": 72}, "in_r²SCAN_without_spin": {"density_g_cm3": 14.87, "one_cell's_rough_bulk_modulus_GPa": 240, "states_at_the_Fermi_level_per_eV_and_atom": 0.42, "mean_Bader_charges_e": {"N": -1.76, "Ta": 0.88}}}, "over_the_hops": {"on_Ta_sites": {"substitution_energy_eV": {"count": 4, "mean": {"r²SCAN": 2.37, "PBEsol": 2.26, "RPBE": 2.24}, "r²SCAN's_range": [0.64, 4.15], "r²SCAN's_standard_error": 0.87, "methods'_agreement_beyond_0.05_eV": {"on_each_member's_sign": {"agree": 4, "disagree": 0}, "on_each_pair's_order": {"agree": 6, "disagree": 0}}}, "binding_to_the_vacancy_eV": null, "barrier_eV": {"count": 1, "mean": {"r²SCAN": 1.88, "PBEsol": 1.63, "RPBE": 1.74}, "methods'_agreement_beyond_0.05_eV": {"on_each_member's_sign": {"agree": 1, "disagree": 0}}}, "activation_over_the_host's_own_atom_eV": null}}, "hops": [{"hop": 1, "cell": 1, "between_sites_of": "Ta", "left_the_site": "With no vacancy beside it, the guest slid 1.1 Å off the site.", "no_binding": "Beside the vacancy the guest led to an arrangement that is lower for the host's own atom too, and that gain would count as binding.", "doubts": ["At the start, the guest lies over 1 Å from its place in the hop of the host's own atom."], "barrier_eV": {"r²SCAN": 1.88, "PBEsol": 1.63, "RPBE": 1.74}, "end_over_start_eV": {"r²SCAN": 1.28, "PBEsol": 1.09, "RPBE": 1.27}, "substitution_energy_eV": {"r²SCAN": 0.64, "PBEsol": 0.63, "RPBE": 0.7}, "barrier_of_the_host's_own_atom_eV": {"r²SCAN": 0.29, "PBEsol": 0.47, "RPBE": 0.35}, "vacancy's_formation_energy_with_no_guest_eV": {"r²SCAN": 2.66, "PBEsol": 2.77, "RPBE": 2.37}, "log10_of_the_hop's_rate_per_s": {"100 °C": {"r²SCAN": -12.5, "PBEsol": -9.1, "RPBE": -10.6, "spread": 3.4}, "400 °C": {"r²SCAN": -0.9, "PBEsol": 0.9, "RPBE": 0.1, "spread": 1.8}}, "in_r²SCAN": {"with_no_vacancy": {"distance_from_the_site_Å": 1.1, "neighbours": {"Ta": {"count": 8, "shortest_Å": 2.78, "mean_Å": 2.92}}, "charge_e": -0.97, "volume_Å³": 24.5, "moment_μB": 0.0}, "at_the_start": {"neighbours": {"Ta": {"count": 9, "shortest_Å": 2.8, "mean_Å": 3.09}}, "charge_e": -0.8, "volume_Å³": 27.3, "moment_μB": 0.0, "atoms_near": "Ta -1.82 1.55 -1.45; Ta 2.47 1.01 0.86; Ta 2.28 -1.15 -1.28; N -0.68 -2.08 1.90; Ta 0.75 -0.84 2.76; Ta 0.96 1.36 -2.49; Ta 0.64 -2.89 0.55; N 1.08 2.53 1.58; N -0.68 0.60 3.11; N 0.83 -2.66 -1.67; N -0.77 0.37 -3.16; N 2.25 2.19 -1.04; N -3.11 0.05 -1.15; Ta 0.54 3.28 -0.21; Ta -0.36 -1.67 -3.09; Ta -2.32 -0.56 2.62"}, "at_the_top": {"neighbours": {"Ta": {"count": 7, "shortest_Å": 2.63, "mean_Å": 3.05}}, "charge_e": -0.48, "volume_Å³": 26.2, "moment_μB": 0.0}, "moving_most_across_the_top": "the guest", "at_the_end": {"neighbours": {"Ta": {"count": 8, "shortest_Å": 2.64, "mean_Å": 2.98}}, "charge_e": -0.5, "volume_Å³": 24.5, "moment_μB": 0.0}, "jump_Å": 2.72, "neighbours_left_behind": 6, "other_atoms_that_moved_over_1_Å": ["N 1.1"], "band": [[0.0, 0.0], [0.1, 0.3], [0.1, 0.57], [0.1, 0.59], [0.1, 0.57], [0.5, 1.05], [1.0, 1.55], [1.6, 1.81], [2.1, 1.57], [2.5, 1.27], [2.7, 1.19]], "other_bands'_tops_eV": ["1.82"], "moved_with_spin": false, "rise_in_the_cell's_pressure_from_start_to_top_GPa": -0.34, "estimated_change_at_a_relaxed_volume_eV": {"barrier": 0.01}}, "notes_on_the_results": {"doubts": ["At the end, a host atom lies over 1 Å from its place in the hop of the host's own atom."]}}, {"hop": 2, "cell": 1, "between_sites_of": "Ta", "no_barrier": "The guest hardly rests at its start, as its path rises by under 0.05 eV, on the band or in the single points.", "no_binding": "The pair falls from its start with hardly any barrier, so that is no resting place.", "substitution_energy_eV": {"r²SCAN": 3.53, "PBEsol": 3.27, "RPBE": 3.33}, "barrier_of_the_host's_own_atom_eV": {"r²SCAN": 1.17, "PBEsol": 1.09, "RPBE": 1.15}, "vacancy's_formation_energy_with_no_guest_eV": {"PBEsol": 1.79, "RPBE": 1.34}, "in_r²SCAN": {"with_no_vacancy": {"distance_from_the_site_Å": 0.3, "neighbours": {"N": {"count": 2, "shortest_Å": 2.22, "mean_Å": 2.32}, "Ta": {"count": 11, "shortest_Å": 2.73, "mean_Å": 3.11}}, "charge_e": 0.14, "volume_Å³": 18.8, "moment_μB": 0.0}, "at_the_start": {"neighbours": {"N": {"count": 2, "shortest_Å": 2.32, "mean_Å": 2.36}, "Ta": {"count": 7, "shortest_Å": 2.67, "mean_Å": 2.96}}, "charge_e": -0.02, "volume_Å³": 22.2, "moment_μB": 0.0, "atoms_near": "N -1.97 -1.22 -0.16; N 2.29 0.61 0.35; Ta -0.80 2.23 -1.25; N -1.77 1.90 0.75; Ta -1.57 -1.22 1.95; Ta 2.37 -1.44 0.30; Ta -0.49 -2.79 -0.54; Ta -2.49 0.02 -1.71; Ta 1.83 2.43 -0.21; N -0.93 0.34 3.12; N 2.55 -1.12 -1.79; N -0.53 -2.11 -2.55; Ta 2.44 0.89 2.39"}}}, {"hop": 3, "cell": 2, "between_sites_of": "Ta", "no_barrier": "The guest hardly rests at its start, as its path rises by under 0.05 eV, on the band or in the single points.", "no_binding": "The pair falls from its start with hardly any barrier, so that is no resting place.", "substitution_energy_eV": {"r²SCAN": 1.15, "PBEsol": 1.0, "RPBE": 1.19}, "barrier_of_the_host's_own_atom_eV": {"r²SCAN": 0.72, "PBEsol": 0.58, "RPBE": 0.71}, "vacancy's_formation_energy_with_no_guest_eV": {"r²SCAN": 1.71, "PBEsol": 1.98, "RPBE": 1.4}, "in_r²SCAN": {"with_no_vacancy": {"distance_from_the_site_Å": 0.2, "neighbours": {"Ta": {"count": 9, "shortest_Å": 2.72, "mean_Å": 2.97}}, "charge_e": -0.9, "volume_Å³": 24.3, "moment_μB": 0.0}, "at_the_start": {"neighbours": {"N": {"count": 1, "shortest_Å": 2.4, "mean_Å": 2.4}, "Ta": {"count": 8, "shortest_Å": 2.82, "mean_Å": 3.12}}, "charge_e": -0.32, "volume_Å³": 25.7, "moment_μB": 0.0}}}, {"hop": 4, "cell": 3, "between_sites_of": "Ta", "no_barrier": "From both sites the guest relaxed to within 1 Å of one place, so it makes no hop between them.", "no_binding": "The guest's places with and without the vacancy are 3.1 Å apart, so the difference between two sites would count as binding.", "doubts": ["At the start, the guest lies over 1 Å from its place in the hop of the host's own atom."], "substitution_energy_eV": {"r²SCAN": 4.15, "PBEsol": 4.13, "RPBE": 3.74}, "barrier_of_the_host's_own_atom_eV": {"r²SCAN": 0.5, "PBEsol": 0.61, "RPBE": 0.48}, "vacancy's_formation_energy_with_no_guest_eV": {"PBEsol": 2.78, "RPBE": 2.59}, "in_r²SCAN": {"with_no_vacancy": {"distance_from_the_site_Å": 0.3, "neighbours": {"N": {"count": 2, "shortest_Å": 2.5, "mean_Å": 2.52}, "Ta": {"count": 8, "shortest_Å": 2.8, "mean_Å": 2.96}}, "charge_e": -0.01, "volume_Å³": 20.3, "moment_μB": 0.0}, "at_the_start": {"neighbours": {"Ta": {"count": 9, "shortest_Å": 2.82, "mean_Å": 2.95}}, "charge_e": -0.87, "volume_Å³": 24.6, "moment_μB": 0.0, "atoms_near": "N -0.82 -1.26 -2.21; Ta 0.08 -0.32 2.80; Ta 2.66 -0.81 0.56; Ta 2.19 1.35 -1.33; Ta -2.58 -0.96 1.06; Ta -1.54 2.55 -0.19; Ta 1.55 1.90 1.74; Ta 0.95 -2.39 -1.57; Ta 0.48 -2.70 1.29; Ta -2.52 -0.05 -1.72; N -0.26 1.76 2.75; N -1.71 1.96 -2.22; Ta -1.76 -2.87 -1.18"}}}], "run_times": ["r²SCAN relaxations and elastic bands in our DFT code, for a hop into a vacancy, 4 runs (107 atoms): 40 to 65 s each on one H200.", "searches for lower electronic states, and single points in r²SCAN, PBEsol and RPBE, in our DFT code, 6 runs (107 to 108 atoms): 59 to 171 s each on one H200.", "a search for paths on the learned potential PET-MAD-S 1.6, 4 runs (107 atoms): 68 to 1,064 s each on 4 vCPUs (AMD EPYC, Intel Xeon).", "r²SCAN relaxations and elastic bands in our DFT code, for a hop into a vacancy, 4 runs (107 atoms): 478 to 4,548 s each on 16 vCPUs (AMD EPYC 9755, Intel Xeon 6975P-C).", "searches for lower electronic states, and single points in r²SCAN, PBEsol and RPBE, in our DFT code, 3 runs (107 to 108 atoms): 56 to 161 s each on one H100.", "r²SCAN relaxations in our DFT code, of a guest on the host's site, 4 runs (108 atoms): 304 to 613 s each on 8 vCPUs (AMD EPYC).", "searches for lower electronic states, and single points in r²SCAN, PBEsol and RPBE, in our DFT code, 6 runs (107 to 108 atoms): 974 to 6,527 s each on 16 vCPUs (AMD EPYC, Intel Xeon, Intel Xeon 6975P-C).", "r²SCAN relaxation of an element's crystal in our DFT code, 2 runs (1 to 2 atoms): 11 to 18 s each on 8 vCPUs (AMD EPYC).", "PBEsol relaxation of an element's crystal in our DFT code, 2 runs (1 to 2 atoms): 8 to 12 s each on 8 vCPUs (AMD EPYC).", "RPBE relaxation of an element's crystal in our DFT code, 2 runs (1 to 2 atoms): 9 to 16 s each on 8 vCPUs (AMD EPYC)."]}